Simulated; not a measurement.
{"formula": "LiGaO2", "space_group": "Pna2_1", "property": "an insulator's gap by GW with its levels iterated, and r²SCAN's screening held", "method": {"name": "evGW₀, starting from the crystal as relaxed in r²SCAN", "program": "VASP 6.6.1; our DFT code", "as_run": ["evGW₀, by VASP on top of our DFT code's G₀W₀, on the structure that r²SCAN relaxed in our DFT code, without spin–orbit coupling or phonons. The levels in G are iterated, while the orbitals and the screening stay r²SCAN's."], "by_quantity": ["band gap, least direct gap: evGW₀"], "in_general": "The quasiparticle levels are put back into the Green's function until they reproduce themselves, while the orbitals and the screening stay r²SCAN's. That suits s and p semiconductors, and fails where r²SCAN's bands are poor. Spin–orbit coupling and phonons are left out. On nine simple solids it missed measured gaps, with phonons' effect removed, by 0.1 eV on average and 0.4 at worst. Our DFT code calculates the first step and VASP the further cycles. Our own scripts extrapolate the first step in plane waves and k-points, add the cycles' change, and interpolate onto denser bands."}, "notes": ["evGW₀, by VASP on top of our DFT code's G₀W₀, on the structure that r²SCAN relaxed in our DFT code, without spin–orbit coupling or phonons. The levels in G are iterated, while the orbitals and the screening stay r²SCAN's."], "values": {"band_gap_by_evGW₀_in_eV": 6.54, "least_direct_gap_by_evGW₀_in_eV": 6.54}, "structure": {"cell": {"a": 5.394, "b": 6.35, "c": 5.007}, "sites": [["Li", "4a", 0.0821, 0.1243, 0], ["Ga", "4a", 0.0828, 0.6261, -0.0042], ["O", "4a", 0.07, 0.6133, 0.6258], ["O", "4a", 0.0911, 0.1374, 0.6053]], "relaxed_in": "r²SCAN", "starting_structure": "a measured one from the Crystallography Open Database"}, "notes_on_the_results": {"notes": ["Band gap by evGW₀: 6.54 eV, direct, at Γ.", "Between the two edge states r²SCAN gives a gap of 3.97 eV, one step of GW from it gives 6.20 and evGW₀ gives 6.54.", "One step keeps only the share Z of the correction, 0.79 at the top and 0.85 at the bottom, and iterating the levels restores part of the rest.", "Convergence: the first step is our DFT code's, extrapolated in its k-mesh and basis, with a remainder that is fitted to higher cutoffs in small cells. What the cycles add to it is VASP's, on 16 k-points with the screening cut off at 100 eV. The numerical error is about ±0.10 eV, its largest part from the first step's extrapolations."], "on_the_method": {"caveats": ["The numerical error is about ±0.10 eV, its largest part from the first step's extrapolations."], "uncertainty_of_the_calculation": {"band gap": "0.1 eV"}}}, "run_times": {"this_calculation": ["Our DFT code, G₀W₀@r²SCAN quasiparticle energies with their ground state, 5 runs (16 atoms): from 28 s (4 k-points, 445 bands, 100 eV screening cutoff) to 16 min (32 k-points, 445 bands, 100 eV screening cutoff) on 4 vCPUs (AMD EPYC), summing to 32 min.", "Our DFT code, G₀W₀@r²SCAN quasiparticle energies with their ground state (16 atoms, 4 k-points, 1,705 bands, 260 eV screening cutoff): 3.9 min on 16 vCPUs (AMD EPYC).", "Our DFT code, r²SCAN single point with band energies (16 atoms, 54 k-points, bands at 7 k-points): 6 s on 4 vCPUs (AMD EPYC)."]}}